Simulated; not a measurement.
{"formula": "Sr2Mg2P3", "space_group": "C2/m", "property": "Bader charges", "method": {"name": "r²SCAN, with Bader's analysis of the density", "program": "our DFT code", "known_error": "In our tests on over 100 crystals, our DFT code's and VASP's mean charges of an element differed by 0.01 e in the median, and by about 0.3 e at most, in perchlorates, where our DFT code's match a calculation with all the electrons."}, "notes": ["Sites are numbered by element in the order of the structure's list, and are given only where an element's atoms differ by 0.05 e or more.", "A Bader charge is not an oxidation state: in a salt it's usually smaller, and in an alloy it also counts how the atoms share the space.", "Our own script averages the atoms' charges, and gives any maximum of the density on a bond between two like atoms of a non-metal or metalloid to those atoms."], "structure": {"cell": {"a": 16.12, "b": 4.31, "c": 12.034, "beta": 126.3}, "sites": [["Sr", "4i", 0.1151, 0, 0.4643], ["Sr", "4i", 0.2285, 0, 0.8295], ["Mg", "4i", 0.0883, 0, 0.1552], ["Mg", "4i", 0.4604, 0, 0.1834], ["P", "4i", 0.1152, 0, 0.9633], ["P", "4i", 0.3481, 0, 0.6992], ["P", "4i", 0.4326, 0, 0.3856]], "relaxed_in": "r²SCAN", "starting_structure": "a calculated one from the Alexandria database"}, "values": {"mean_charges_e": {"Sr": 1.44, "Mg": 1.6, "P": -2.02}, "charges_of_unlike_sites_e": {"P1": -2.33, "P2": -2.27, "P3": -1.47}, "mean_basin_volumes_Å3": {"Sr": 19.5, "Mg": 6.6, "P": 38.7}}, "ground_state": {"method": "r²SCAN", "program": "our DFT code", "energy_above_hull_meV_per_atom": 32, "magnetic_order": "none"}, "notes_on_the_results": {"notes": ["The remaining notes are on the crystal's structure and ground state.", "At its size, the gap in r²SCAN is typically 20 to 40% too narrow, by our tests, and can be under half the real one."]}, "run_times": {"this_property": ["Our DFT code, r²SCAN single point with Bader charges (14 atoms, 120 k-points): 26 s on 4 vCPUs (AMD EPYC)."]}}